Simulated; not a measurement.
{"formula": "Co2MnPaO6", "space_group": "P1", "property": "refractive index and optical absorption", "method": {"name": "r²SCAN+U by independent particles, moved to HSE06's gap, without excitons, local fields, phonons or spin–orbit coupling", "program": "dft", "known_error": "We have no test on magnets, and in our tests on 54 other crystals with direct gaps over 1.2 eV, it missed the refractive index measured below the gap by 3% on average."}, "notes": ["In a magnet one shift for all transitions is crude, and those within an ion's own shell, which colour many such crystals, are missing. If p, d or f levels of Pa form a band edge, spin–orbit coupling mixes them, which can brighten a weak or forbidden transition, though not one that parity forbids. r²SCAN+U misplaces the f levels of Pa, so the transitions from or to them are unreliable.", "The onsets share the error of HSE06's gap. In our tests on 44 magnetic insulators of 3d metals, HSE06 missed the measured gap, mostly an edge of absorption, by 0.7 eV on average, and was usually too wide.", "Coordinates of k are in the reciprocal axes of the conventional cell.", "The remaining notes are on the crystal's structure and ground state.", "Few compounds of Pa have been made, so a missing competing phase is likelier than usual.", "In our tests on oxides, the gap in r²SCAN with a U missed measured ones by 0.5 eV on average, and was about as often too wide as too narrow.", "r²SCAN+U can choose the wrong magnetic order, or give one to a crystal that really has none."], "values": {"refractive_index_at_long_wavelengths": 2.19, "electronic_permittivity": 4.78, "refractive_index_at_589_nm": 2.28, "refractive_index_at_589_nm_by_polarisation": {"at 33° from b": 2.16, "at 19° from c": 2.31, "at 53° from a": 2.35}, "birefringence_at_long_wavelengths": 0.151, "birefringence_at_589_nm": 0.188, "abbe_number": 15, "onset_of_direct_absorption_at_1_per_μm_eV": 2.93, "onset_above_band_gap_eV": 0.26, "onset_of_direct_absorption_at_10_per_μm_eV": 4.27, "direct_absorption_at_589_nm_per_μm": 0, "efficiency_of_an_ideal_solar_cell_0.5_μm_thick_by_direct_absorption_percent": 4.9}, "structure": {"cell": {"a": 5.278, "b": 5.501, "c": 5.543, "alpha": 64, "beta": 63.22, "gamma": 58.37}, "sites": [["Co", "1a", 0, 0, 0], ["Co", "1a", 0.493, 0.477, 0.5108], ["Mn", "1a", 0.2785, 0.2842, 0.1299], ["Pa", "1a", 0.773, 0.7787, 0.6377], ["O", "1a", 0.0807, 0.3682, 0.8625], ["O", "1a", 0.1706, 0.8644, 0.3362], ["O", "1a", 0.3696, 0.6967, 0.8154], ["O", "1a", 0.5462, 0.1899, 0.3355], ["O", "1a", 0.6622, 0.0916, 0.8601], ["O", "1a", 0.8968, 0.5316, 0.3461]], "relaxed_in": "r²SCAN+U (U = 2.3 eV on Co and 1.7 eV on Mn)", "starting_structure": "a calculated one from the Alexandria database"}, "ground_state": {"method": "r²SCAN+U", "program": "dft", "energy_above_hull_meV_per_atom": 80, "magnetic_order": "ferrimagnetic"}, "notes_on_the_results": {"notes": ["Every transition is moved up by 1.26 eV, which makes the least direct gap 2.91 eV, as in HSE06. The band gap in HSE06 is 2.67 eV, and without phonons nothing is absorbed between the two.", "The transition across r²SCAN+U's least direct gap, at a point near k = (0.38, 0.21, −0.08), is weak: its Kane energy 2|p|²/m is 0.03 eV, as a mean over polarisations. No transition at that point up to 3.0 eV higher has a mean Kane energy of 1 eV.", "The polarisations' onsets lie close together: their spread, from where one reaches 1 per μm to where all do, is 0.04 eV.", "Up to 10 eV, the mean ε₂, smoothed by 0.1 eV, has peaks of 1.1 at 3.2 eV and 4.9 at 7.2 eV.", "Sunlight (AM1.5G) offers 4.3 mA/cm² above the band gap of 2.67 eV, of which a film 500 nm thick on a mirror, with no reflection at its front, absorbs 2.3 by direct transitions. With only the radiative loss of a perfect absorber with that gap, a film's efficiency would be 4.9%."]}, "run_times": {"this_property": ["HSE06 single point with band energies (10 atoms, 4×4×4 k-mesh, bands at 1 k-point, spin-polarised): 2.6 min on 16 vCPUs (AMD EPYC).", "r²SCAN+U single point with independent-particle optics, 2 runs (10 atoms, 7×7×7 k-mesh, spin-polarised): 3.4 min (1 k-point for the optics, 42 empty bands) and 8.8 min (55 empty bands, k·p interpolation between the k-points) on 16 vCPUs (Intel Xeon).", "Together these used 4.0 vCPU-hours."]}}